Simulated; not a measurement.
{"material": "amorphous In₆₇Ga₁₇Al₁₆ oxide", "nominal_atomic_percent": {"Al": 6.4, "Ga": 6.8, "In": 26.8, "O": 60.0}, "how_its_cells_were_made": "The learned potential PET-MAD-S 1.6 cooled 6 melts of about 100 atoms (starting temperature 3100 to 3700 K) at 67 to 82 K/ps, with its pressure corrected to DFT's, to 45% of their starting temperature, and then to 300 K in a few ps. VASP, in r²SCAN+rVV10 without spin, then relaxed each glass's atoms and volume at 0 K. Springs kept the hot anions from pairing. So fast a quench leaves more disorder than a real glass has, and the composition may really crystallise or unmix.", "cell": "Number 1 of 6. One cell's values scatter about the glass's.", "atoms_in_the_cell": {"Al": 6, "Ga": 7, "In": 27, "O": 60}, "structure": {"method": "A learned potential's quench, last relaxed in r²SCAN+rVV10 by our DFT code.", "cubic_cell_side_angstrom": 10.803, "positions_angstrom": {"Al": [[10.36, 9.5, 5.28], [10.59, 6.52, 0.36], [5.51, 8.2, 9.14], [6.28, 5.78, 4.07], [8.33, 2.11, 10.28], [7.23, 6.57, 7.39]], "Ga": [[1.89, 0.79, 10.65], [6.76, 2.42, 4.18], [5.11, 6.54, 1.16], [5.17, 0.7, 6.19], [9.79, 2.99, 7.52], [1.29, 4.3, 5.47], [1.76, 7.23, 5.09]], "In": [[5.74, 3.02, 0.85], [6.46, 3.31, 7.79], [4.12, 0.47, 2.37], [10.61, 7.26, 7.82], [7.46, 9.84, 4.68], [8.31, 7.53, 2.7], [3.8, 3.47, 3.83], [1.34, 9.47, 2.5], [1.32, 3.2, 2.14], [1.99, 0.76, 5.01], [2.85, 9.24, 7.22], [9.56, 0.89, 2.71], [0.45, 4.03, 9.96], [9.92, 9.7, 10.74], [7.78, 10.0, 8.13], [3.77, 5.27, 9.45], [5.04, 0.55, 9.4], [4.68, 8.6, 4.0], [2.33, 8.53, 10.23], [7.4, 5.59, 10.54], [2.41, 6.03, 2.13], [8.75, 5.02, 5.52], [2.7, 2.54, 7.75], [10.64, 0.01, 8.0], [6.85, 10.32, 1.0], [4.29, 5.84, 6.43], [8.87, 4.43, 2.36]], "O": [[1.73, 7.88, 8.33], [8.97, 6.26, 0.99], [10.51, 6.0, 9.5], [8.89, 6.58, 6.88], [0.27, 10.73, 4.09], [0.5, 1.96, 7.67], [2.16, 5.76, 6.15], [4.58, 5.3, 4.39], [6.74, 8.18, 7.84], [4.47, 3.94, 7.7], [7.38, 4.15, 4.02], [10.53, 4.26, 6.34], [1.04, 10.18, 6.41], [9.18, 9.05, 3.92], [0.55, 8.08, 0.64], [3.05, 10.04, 3.78], [6.08, 7.36, 10.63], [6.5, 5.75, 5.99], [1.06, 10.32, 9.63], [5.19, 0.97, 0.66], [3.32, 4.11, 1.8], [2.4, 2.82, 5.67], [1.46, 7.53, 3.3], [7.91, 1.02, 4.02], [4.09, 7.35, 2.44], [1.02, 2.33, 0.28], [9.03, 10.18, 6.36], [5.29, 4.87, 0.06], [8.26, 1.09, 0.98], [6.25, 0.8, 7.66], [9.41, 3.26, 9.34], [5.81, 10.01, 2.78], [3.41, 0.52, 6.72], [9.29, 5.94, 3.72], [4.6, 6.79, 8.28], [7.13, 5.25, 8.56], [1.65, 4.61, 3.72], [9.62, 8.93, 8.78], [6.56, 5.9, 2.24], [0.09, 10.76, 1.42], [2.09, 4.25, 8.81], [0.66, 5.13, 1.07], [6.65, 7.63, 4.14], [8.4, 8.99, 1.2], [5.43, 2.42, 2.84], [4.04, 9.33, 9.02], [6.61, 2.37, 9.69], [3.46, 7.93, 5.66], [8.18, 3.13, 6.64], [6.43, 9.81, 9.81], [3.21, 1.5, 9.48], [2.61, 1.78, 3.18], [5.42, 2.36, 5.46], [7.85, 3.68, 0.7], [5.61, 9.89, 5.51], [10.17, 2.88, 2.85], [2.74, 10.25, 0.93], [8.96, 0.63, 9.27], [3.18, 6.69, 0.13], [0.21, 7.89, 5.77]]}}, "density": {"method": "The volume that VASP's r²SCAN+rVV10 gave after the learned potential's quench.", "known_error": "It was 4% from the measured density (root mean square) in 45 oxide glasses and dense films.", "g_per_cm3": 6.2}, "thermal_conductivity": {"method": "Calculated by the harmonic theory of Allen and Feldman, in r²SCAN+rVV10 without spin, by our plane-wave PAW DFT code. That relaxed the cell's atoms again at its volume, to 0.003 eV/Å, and found its force constants by perturbation theory, at 500 eV and Γ. They were interpolated to 4×4×4 wavevectors, with the long-ranged forces of the Born charges. A mode's diffusivity sums its couplings to the others by the heat flux, and we gave that sum's delta function a Gaussian's standard deviation of 1.1 meV, which is four spacings of the lower half of the modes. The modes have Bose–Einstein statistics, and the structure is frozen at every temperature. Anharmonicity, the long free paths of sound waves, any electrons' heat and a film's interfaces are left out.", "known_error": "It usually reads low, and it failed its check on films. For about 55 bulk oxide glasses at room temperature, it gave a median 0.8 of the measured value, and 0.65 to 1.1 for eight in ten. About a quarter of those were measured as diffusivities, which we multiplied by our own heat capacities. For 19 oxide and nitride films the median was 0.8 too, but that range was 0.5 to 1.6, and it predicted the changes between one laboratory's films no better than assuming none. In–Zn and In–Ga–Zn oxides read 0.45 to 0.75, and no oxide of Hf or Zr could be checked. Other temperatures are nearly unchecked, and the cold values can be much lower still, as Si₃N₄'s was at 100 K.", "at_300_k_w_per_m_k": 0.765, "along_x_y_and_z_at_300_k_w_per_m_k": [0.745, 0.739, 0.809], "by_temperature_w_per_m_k": {"100 K": 0.422, "150 K": 0.558, "200 K": 0.653, "250 K": 0.719, "300 K": 0.765, "400 K": 0.821, "500 K": 0.852, "600 K": 0.87}}, "dielectric_response": {"method": "Perturbation theory in r²SCAN+rVV10 by our DFT code, on a shifted 2×2×2 mesh, with the ions' part from the harmonic modes at Γ. One soft mode can dominate that part in a cell.", "known_error": "These weren't themselves checked against measurements. In 356 oxide cells both constants were a median 2% above those of a method in VASP, whose static constant erred by about 25% against measured oxides. That one was 1.6 to 1.8 times too high for five of nine films with much La or Zr, and only 0.4 to 0.6 of the four highest measured constants, those of Nb₂O₅, SrTa₂O₆, LaLuO₃ and a bismuth borate.", "electronic_dielectric_constant": 4.08, "static_dielectric_constant": 14.1, "mean_born_charges_e": {"Al": 2.87, "Ga": 2.82, "In": 3.25, "O": -2.08}}, "run_times": ["r²SCAN+rVV10 relaxation, perturbation theory with a field and Allen–Feldman sums in our DFT code (100 atoms): 702 s on 16 vCPUs (AMD EPYC)."]}